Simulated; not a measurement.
{"formula": "Y2MgCu2", "space_group": "P4/mbm", "property": "Raman spectrum", "method": {"name": "harmonic modes at Γ, from force constants by perturbation theory in r²SCAN", "program": "The DFT code, with our own scripts for the modes and their symmetries", "known_error": "In our tests on 8 metals, half of 23 measured Raman lines were met within 2.1%, but three were 13 to 15% off."}, "notes": ["The lines' areas aren't calculated.", "The k-points can move a metal's low modes far: in our tests a denser mesh raised one by half in one metal, and made a large imaginary one real in another."], "caution": "Some of these results are doubtful; see the notes after them.", "values": {"lines_allowed_by_symmetry": 8, "strongest_line_cm-1": null, "strongest_line_percent_of_area": null, "strongest_line_efficiency_1e-9_per_cm_per_sr": null, "total_efficiency_1e-9_per_cm_per_sr": null, "lines": [{"frequency_cm-1": 81, "symmetry": "A1g", "kinetic_energy_and_motion": "Y 67%, Cu 33%"}, {"frequency_cm-1": 82, "symmetry": "B1g", "kinetic_energy_and_motion": "Cu 50%, Y 50%"}, {"frequency_cm-1": 100, "symmetry": "Eg", "kinetic_energy_and_motion": "Y 76%, Cu 24%"}, {"frequency_cm-1": 132, "symmetry": "B1g", "kinetic_energy_and_motion": "Y 50%, Cu 50%"}, {"frequency_cm-1": 142, "symmetry": "B2g", "kinetic_energy_and_motion": "Y 94%"}, {"frequency_cm-1": 144, "symmetry": "Eg", "kinetic_energy_and_motion": "Cu 76%, Y 24%"}, {"frequency_cm-1": 157, "symmetry": "B2g", "kinetic_energy_and_motion": "Cu 94%"}, {"frequency_cm-1": 173, "symmetry": "A1g", "kinetic_energy_and_motion": "Cu 67%, Y 33%"}], "optical_modes_by_where_symmetry_allows_them": {"Raman": "2A1g + 2B1g + 2B2g + 2Eg", "infrared": "2A2u + 5Eu", "neither Raman nor infrared": "A1u + 2A2g + 2B1u"}}, "structure": {"cell": {"a": 7.645, "c": 3.692}, "sites": [["Y", "4g", 0.1705, 0.6705, 0], ["Mg", "2b", 0, 0, 0.5], ["Cu", "4h", 0.3789, 0.8789, 0.5]], "relaxed_in": "r²SCAN", "starting_structure": "a measured one from the Crystallography Open Database"}, "ground_state": {"method": "r²SCAN", "program": "dft", "energy_above_hull_meV_per_atom": 0, "magnetic_order": "none"}, "notes_on_the_results": {"notes": ["In r²SCAN the crystal has no gap, so any laser would be in resonance.", "A separate calculation of its harmonic spectrum, by frozen waves, found no imaginary mode at its own wavevectors."]}, "run_times": {"this_property": ["r²SCAN DFPT Γ-point phonons with their ground state (10 atoms, 400 k-points): 9.2 min on 16 vCPUs (Intel Xeon)."]}}